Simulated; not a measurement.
{"formula": "La5MgGa4", "space_group": "P4/mmm", "property": "plasma frequency and Fermi velocity", "method": {"name": "r²SCAN", "program": "The DFT code and BoltzTraP2 26.3.1", "known_error": "In our tests on 28 metals, its plasma frequencies missed the measured ones by 13% in the median and were mostly too high, most of all in the magnets Fe and FeSn, at 1.7 and 2.6 times the measured."}, "notes": ["BoltzTraP2 interpolated the bands from 1296 irreducible k-points. The sums over the Fermi surface are at 300 K, without spin–orbit coupling. The plasma frequency is Drude's, unscreened. All electrons are taken to have one mean free path λ, which isn't calculated. Correlations that make electrons heavier are left out."], "values": {"plasma_frequency_eV": 2.7, "rms_fermi_velocity_1e5_m_per_s": 3.35, "resistivity_times_mean_free_path_1e-16_ohm_m2": 27.9, "lowest_plasma_frequency_eV": 2.14, "highest_plasma_frequency_eV": 2.93, "resistivity_times_mean_free_path_along_best_axis_1e-16_ohm_m2": 25.2, "resistivity_times_mean_free_path_along_worst_axis_1e-16_ohm_m2": 35.8}, "structure": {"cell": {"a": 3.782, "c": 19.418}, "sites": [["La", "1a", 0, 0, 0], ["La", "2g", 0, 0, 0.1937], ["La", "2g", 0, 0, 0.3859], ["Mg", "1d", 0.5, 0.5, 0.5], ["Ga", "2h", 0.5, 0.5, 0.0968], ["Ga", "2h", 0.5, 0.5, 0.2944]], "relaxed_in": "r²SCAN", "starting_structure": "a calculated one from the Alexandria database"}, "ground_state": {"method": "r²SCAN", "program": "dft", "energy_above_hull_meV_per_atom": 74, "magnetic_order": "none"}, "notes_on_the_results": {"notes": ["The plasma frequency is 2.93 eV in the ab plane and 2.14 along c, with a root mean square of 2.70. On their own k-mesh, these sums have 0.69 states per eV and atom at the Fermi level.", "The resistivity times λ is 25.2 × 10⁻¹⁶ Ω m² in the ab plane and 35.8 along c, with a harmonic mean of 27.9."]}, "run_times": {"this_property": ["r²SCAN single point with band energies (10 atoms, 162 k-points, bands at 44 k-points): 27 s on 4 vCPUs (AMD EPYC).", "r²SCAN single point with band energies, 8 runs (10 atoms, 162 k-points): from 12 s (bands at 98 k-points) to 54 s (bands at 1,296 k-points) on 16 vCPUs (AMD EPYC), summing to 4.0 min.", "BoltzTraP2, band interpolation and Boltzmann transport, 5 runs (10 atoms): from 4 s (9 bands, 44 irreducible k-points) to 15 s (11 bands, 1,296 irreducible k-points) on 4 vCPUs (AMD EPYC), summing to 37 s.", "Together these used 69 vCPU-minutes."]}}